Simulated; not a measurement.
{"formula": "CuHg2GaTe4", "space_group": "I-4", "property": "surface energy and work function", "of": {"face": "(1 1 0)", "terminations": ["Te, with HgGa at 0.16 Å beneath it as cut", "Te, with CuHg at 0.12 Å beneath it as cut"]}, "method": {"name": "r²SCAN+rVV10 on a slab", "program": "dft", "known_error": "In our r²SCAN tests, work functions were 0.2 eV too low on average and up to 0.7 (37 faces of 16 crystals), and five elements' mean surface energies within 21% of measurement; compounds' are untested."}, "notes": ["The surface stress is rough: in our test on one face of a metal, it went from 0.8 to 1.9 N/m with the mesh and the thickness.", "The cut breaks 3.6 Hg–Te (2.82 to 2.84 Å), 1.8 Cu–Te (2.55 Å) and 1.8 Ga–Te (2.64 Å) bonds per nm², for the two new faces together.", "The slab's two sides differ, so its energy and stress are their means, and any pair of numbers is in the order of the terminations.", "The slab is bare and stoichiometric. A learned potential (PET-OMat) chose its cut and starting positions, from which r²SCAN+rVV10 relaxed it, with its middle held. A reconstruction may have been missed, and no other thickness was tried.", "The values leave out spin–orbit coupling.", "The remaining notes are on the crystal's structure and ground state.", "r²SCAN+rVV10 puts Cu's and Ag's filled d levels too high, so such a compound's gap is typically 0.6 to 1.1 eV too narrow, and can close."], "values": {"mean_surface_energy_J_per_m2": 0.41, "work_function_eV": [3.87, 4.92], "mean_tensile_surface_stress_averaged_over_directions_N_per_m": 0.3, "outer_atoms_move_out_from_slab_middle_A": [{"Te": 0.15}, {"Te": 0.28}]}, "structure": {"cell": {"a": 6.289, "c": 12.348}, "sites": [["Cu", "2a", 0, 0, 0], ["Hg", "2b", 0, 0, 0.5], ["Hg", "2c", 0, 0.5, 0.25], ["Ga", "2d", 0, 0.5, 0.75], ["Te", "8g", 0.2179, 0.2454, 0.8784]], "relaxed_in": "r²SCAN+rVV10", "starting_structure": "a calculated one from the Alexandria database", "slab": {"atoms": 24, "thickness_A": 13.3, "surface_cell": {"a": 7.61, "b": 7.61, "gamma": 108.5}}}, "ground_state": {"method": "r²SCAN+rVV10", "program": "dft", "energy_above_hull_meV_per_atom": 0, "magnetic_order": "none"}, "notes_on_the_results": {"notes": ["The slab has a gap of 0.18 eV, at whose middle the Fermi level is taken."]}, "run_times": {"this_property": ["The learned potential PET-OMat, first guess at the structure, which DFT may not use (8 atoms): 12 s on 4 vCPUs (AMD EPYC).", "The learned potential PET-OMat, screening and relaxations of candidate slabs, 3 runs (at most 112 atoms): from 57 s (1 face) to 7.5 min (14 faces) on 16 vCPUs (AMD EPYC), summing to 10 min.", "r²SCAN+rVV10 relaxation in a fixed cell, 5 runs (cell with vacuum): from 91 s (24 atoms, 36 k-points, 6 steps) to 9.1 min (80 atoms, 12 k-points, 7 steps) on 16 vCPUs (AMD EPYC), summing to 19 min.", "r²SCAN+rVV10 single point, 10 runs: from 40 s (8 atoms, 960 k-points) to 5.7 min (80 atoms, 18 k-points, cell with vacuum) on 16 vCPUs, summing to 25 min.", "r²SCAN+rVV10 single point with band energies, 4 runs (cell with vacuum): from 1.9 min (24 atoms, 64 k-points, bands at 20 k-points) to 8.8 min (80 atoms, 18 k-points, bands at 11 k-points) on 16 vCPUs, summing to 23 min.", "Together these used 21 vCPU-hours.", "These runs were for 5 cuts of its faces together."]}}